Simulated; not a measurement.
{"formula": "C2H8Mn2N2Se2", "space_group": "Pbca", "property": "refractive index and optical absorption", "method": {"name": "r²SCAN+rVV10 by independent particles, moved to HSE06's gap, without excitons, local fields, phonons or spin–orbit coupling", "program": "dft", "known_error": "We have no test on magnets, and in our tests on 54 other crystals with direct gaps over 1.2 eV, it missed the refractive index measured below the gap by 3% on average."}, "notes": ["In a magnet one shift for all transitions is crude, and those within an ion's own shell, which colour many such crystals, are missing.", "The onsets share the error of HSE06's gap. In our tests on eight chalcogenides of divalent manganese, HSE06 missed the measured gap by 0.3 eV on average, and was about 1 eV too narrow in the one oxide.", "Coordinates of k are in the reciprocal axes of the conventional cell.", "The remaining notes are on the crystal's structure and ground state.", "A non-collinear magnetic order, of which none was calculated, may be lower.", "Without a U, the gap in r²SCAN+rVV10 of a compound with moments on an open d shell can be several times too narrow.", "r²SCAN+rVV10 can choose the wrong magnetic order, or give one to a crystal that really has none."], "structure": {"cell": {"a": 6.566, "b": 17.545, "c": 6.613}, "sites": [["N", "8c", 0.0159, 0.1071, 0.038], ["H", "8c", 0.0449, 0.1093, 0.1899], ["H", "8c", 0.0433, 0.0339, 0.7907], ["H", "8c", 0.1374, 0.617, 0.4765], ["H", "8c", 0.2267, 0.0201, 0.9823], ["Mn", "8c", 0.1572, 0.2031, 0.8866], ["C", "8c", 0.065, 0.0316, 0.9548], ["Se", "8c", 0.0275, 0.1747, 0.5381]], "relaxed_in": "r²SCAN+rVV10", "starting_structure": "a measured one from the Crystallography Open Database"}, "values": {"refractive_index_at_long_wavelengths": 1.96, "electronic_permittivity": 3.83, "refractive_index_at_589_nm": 2.02, "refractive_index_at_589_nm_by_polarisation": {"along a": 2.06, "along b": 1.96, "along c": 2.05}, "birefringence_at_long_wavelengths": 0.086, "birefringence_at_589_nm": 0.105, "abbe_number": 20, "onset_of_direct_absorption_at_1_per_μm_eV": 4.01, "onset_above_band_gap_eV": 0.2, "onset_of_direct_absorption_at_10_per_μm_eV": 4.35, "direct_absorption_at_589_nm_per_μm": 0, "efficiency_of_an_ideal_solar_cell_0.5_μm_thick_by_direct_absorption_percent": 0.0}, "ground_state": {"method": "r²SCAN+rVV10", "program": "dft", "energy_above_hull_meV_per_atom": 59, "magnetic_order": "antiferromagnetic"}, "notes_on_the_results": {"notes": ["Every transition is moved up by 1.35 eV, which makes the least direct gap 3.99 eV, as in HSE06. The band gap in HSE06 is 3.82 eV, and without phonons nothing is absorbed between the two.", "The transition across r²SCAN+rVV10's least direct gap, at the zone-boundary point k = (0, 0.5, 0.5), is weak: its Kane energy 2|p|²/m is 0.09 eV, as a mean over polarisations (0.00 along a, 0.04 along b and 0.23 along c). Several states lie at each end, and the Kane energy is summed over those at one end. The first transition at that point whose mean Kane energy is 1 eV or more lies 1.33 eV higher.", "Some polarisation reaches 1 per μm at 3.99 eV, and at 4.18 eV all of them do, a spread of 0.19 eV. By axis, it is first reached at 4.14 eV along a, 4.18 eV along b and 3.99 eV along c. In between, the strongest absorption falls back to 1.6 per μm, at 4.12 eV.", "Up to 11 eV, the mean ε₂, smoothed by 0.1 eV, has peaks of 4.1 at 5.2 eV, 3.3 at 6.6 eV, 4.0 at 7.7 eV and 4.0 at 9.2 eV."]}, "run_times": {"this_property": ["HSE06 single point with band energies (64 atoms, 12 k-points, bands at 6 k-points, spin-polarised): 75 s on 32 vCPUs (AMD EPYC).", "r²SCAN+rVV10 single point with independent-particle optics (64 atoms, 60 k-points, 30-point k-mesh for the optics, 388 bands, k·p interpolation between the k-points, spin-polarised): 4.2 min on 16 vCPUs (AMD EPYC).", "r²SCAN+rVV10 single point with independent-particle optics (64 atoms, 60 k-points, 1 k-point for the optics, 134 empty bands, spin-polarised): 3.5 min on 16 vCPUs (AMD EPYC).", "Together these used 2.7 vCPU-hours."]}}